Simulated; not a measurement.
{"formula": "BaPt2BiSb", "space_group": "P2_1/m", "property": "band gap", "method": {"name": "HSE06, without phonons or spin–orbit coupling, but for the values that name the coupling", "program": "dft", "known_error": "In our tests HSE06 closed several narrow gaps, of up to 0.3 eV, and an optical one of 0.75 eV. A zero can also be false where the real crystal has a lower symmetry."}, "values": {"band_gap_eV": 0.0, "band_gap_with_spin_orbit_eV": 0.0}, "structure": {"cell": {"a": 4.865, "b": 4.768, "c": 10.719, "beta": 91.56}, "sites": [["Ba", "2e", 0.244, 0.25, 0.2397], ["Pt", "2e", 0.2527, 0.25, 0.6379], ["Pt", "2e", 0.8073, 0.25, 0.0015], ["Bi", "2e", 0.7493, 0.25, 0.5008], ["Sb", "2e", 0.291, 0.25, 0.8849]], "relaxed_in": "r²SCAN+rVV10", "starting_structure": "a calculated one from the Open Quantum Materials Database"}, "ground_state": {"method": "r²SCAN+rVV10", "program": "dft", "energy_above_hull_meV_per_atom": 0, "band_gap_eV": 0.0, "band_gap_with_spin_orbit_eV": 0.0, "magnetic_order": "none"}, "notes_on_the_results": {"notes": ["When HSE06 is made self-consistent with spin–orbit coupling, there is still no gap."]}, "run_times": {"this_property": ["HSE06 single point with band energies (10 atoms, 64 k-points, bands at 8 k-points): 44 s on 16 vCPUs (AMD EPYC).", "r²SCAN+SOC single point with band energies (10 atoms, 120 k-points, with a search for the band edges over many further k-points): 27 s on 16 vCPUs (AMD EPYC).", "HSE06+SOC single point with band energies (10 atoms, 64 k-points, bands at 4 k-points): 3.8 min on 32 vCPUs (AMD EPYC).", "r²SCAN single point (10 atoms, 40 k-points): 10 s on 4 vCPUs (AMD EPYC).", "r²SCAN single point (10 atoms, 360 k-points): 12 s on 16 vCPUs (AMD EPYC).", "r²SCAN single point with band energies (10 atoms, 168 k-points, bands at 265 k-points): 14 s on 16 vCPUs (AMD EPYC).", "Together these used 2.5 vCPU-hours."]}}